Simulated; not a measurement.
{"formula": "Pd2Pt5Sn", "space_group": "Pbam", "property": "Mössbauer parameters", "of": {"nucleus": "119Sn"}, "method": {"name": "r²SCAN", "program": "dft", "known_error": "In our tests its isomer shifts missed 27 measured ones by 0.12 mm/s on average, and its splittings were typically a quarter off, and too large for tin(II)."}, "notes": ["The parameters are for atoms at rest. Velocities are for the γ ray of 23.87 keV. The splitting has the sign of eQVzz, for the excited level's tabulated quadrupole moment Q of −132 mb (Stone, IAEA, INDC(NDS)-0833, 2021).", "The isomer shift is against CaSnO₃ or SnO₂, from the density at the nucleus by a straight line that is fitted to the measured shifts of 27 sites. How well it ranks similar crystals hasn't been tested.", "Spin–orbit coupling is left out, which can move the gradients at and beside Pt and Sn. In our tests it moved some heavy elements' by next to nothing, and Bi's in Bi₂Se₃ by over half."], "structure": {"cell": {"a": 5.597, "b": 11.204, "c": 3.994}, "sites": [["Pd", "4g", 0.238, 0.3777, 0], ["Pt", "2b", 0, 0, 0.5], ["Pt", "4g", 0.2357, 0.128, 0], ["Pt", "4h", 0.0148, 0.7482, 0.5], ["Sn", "2d", 0, 0.5, 0.5]], "relaxed_in": "r²SCAN", "starting_structure": "a calculated one from the Alexandria database"}, "values": {"sites": {"Sn": {"isomer_shift_mm_per_s": 1.23, "quadrupole_splitting_mm_per_s": 0.31, "Vzz_1e21_V_per_m2": -3.76, "asymmetry": 0.25, "Vzz_axis": "at 53° to its shortest bond (to Pd)"}}}, "ground_state": {"method": "r²SCAN", "program": "dft", "energy_above_hull_meV_per_atom": 15, "magnetic_order": "none"}, "notes_on_the_results": {"notes": ["By Löwdin's projections, Sn's valence shell holds 1.32 s and 2.64 p electrons, of which the p orbital along the axis of Vzz holds 0.90 electrons, and the two across it 0.87 each on average. These counts move charge from anions to cations, so they compare only between sites with like neighbours, and to about 0.03 electron. In our tests an imbalance of under 0.2 electron followed the gradient poorly. In a few test crystals an s electron was worth about +3.6 mm/s of shift, and a p electron −0.4."]}, "run_times": {"this_property": ["r²SCAN single point with electric field gradients, 2 runs (16 atoms): 35 s (378 k-points) and 57 s (704 k-points) on 16 vCPUs (Intel Xeon).", "r²SCAN single point (16 atoms, 378 k-points): 29 s on 16 vCPUs (Intel Xeon).", "Together these used 32 vCPU-minutes."]}}